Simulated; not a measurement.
{"material": "amorphous SiO₂/largely crystalline HfO₂ with an oxide layer of 50% Dy and 50% Ge", "family": "dipole layers between amorphous silica and largely crystalline hafnia", "design": {"dopant": "Ge", "codopant": "Dy", "share": 50}, "added_cations_1e14_per_cm2": {"Dy": 3.63, "Ge": 3.63}, "method": "Learned potentials made this structure. NEP89 quenched the two films, and PET-MAD relaxed them, and then, with every mass set to 25 u, melted the middle of the stack at 5000 K, held it at 3200 K for 4.5 ps, cooled it to 1400 K in 9 ps and then to 100 K, and relaxed it. r²SCAN in our DFT code at 500 eV (PAW, Γ point, dipole correction) then relaxed it for up to 12 steps, towards 0.12 eV/Å. Atoms tagged 0 stayed where the potentials put them, and those tagged 2 moved as one body. The undoped stacks' and crystalline oxides' values were calculated beforehand in our DFT code, with the same PAW files. A threshold shift is the vacuum step of a blank, which is the same stack with a layer of HfO₂, less this stack's. The learned potential is poor for open 4f shells, so it melted Y in place of Dy, and only the DFT relaxation tells the two apart. There Dy is trivalent, with its 4f electrons held in the core, so their levels are left out of the gap.", "check_against_measurements": "This method missed its check: for six elements, differences between mean shifts were 0.32 V off, where 0.25 was allowed and predicting no change gives 0.44. That supports a large change's direction, and not its size. The other quantities are unchecked. Measured with Dy alone, in other stacks: about −0.25 V from a 1 nm cap, of which an unknown share reached the interface (Van Elshocht et al., Journal of Vacuum Science and Technology B 27, 209, 2009). No measured shift was compared for Ge.", "limits": "There is no silicon channel, gate metal or fixed charge, and the layer was put at the interface by hand. The potentials have no explicit long-range electrostatics. PET-MAD's energies favour large dipoles more than r²SCAN's do, so it probably exaggerates differences between layers. The slab's free faces can set its gap. The melt's height is fixed by an assumed volume for each oxide, which the added thickness mostly repeats.", "note": "This is one small glass. Its step scatters from glass to glass by 0.6 to 1.2 V, depending on the layer, so only the mean of many is a prediction. A state's shares are as our DFT code divides it among the atoms, and another division would give other shares.", "caution": "Some of these results are doubtful; see the notes after them.", "zero_of_the_shifts": "The blank only adds HfO₂ to HfO₂, which should shift nothing, yet its vacuum step lies 0.26 ± 0.05 V from that of the stack with no layer, for an unknown cause. So the zero of these shifts is unsure by about that much, and those from the blank were mostly more negative than the measured ones. This layer's mean shift is negative from the blank and positive from the stack with no layer, so the calculation doesn't show which way it moves a threshold.", "threshold_shift_of_all_cells_V": {"mean": -0.188, "standard_error": 0.068, "cells": 127, "mean_from_the_stack_with_no_layer": 0.074}, "r2SCAN": {"vacuum_step_hafnia_less_silica_eV": -0.334, "slab_gap_eV": 4.026, "highest_filled_state_shares": {"O": 0.96, "Si": 0.0, "Hf": 0.04, "Dy": 0.0, "Ge": 0.0}, "lowest_empty_state_shares": {"O": 0.62, "Si": 0.09, "Hf": 0.07, "Dy": 0.05, "Ge": 0.16}, "threshold_shift_V": -1.191, "largest_force_left_eV_per_angstrom": 0.127, "dopants": {"Dy": {"effective_coordination_number": 5.23, "oxygen_bond_angstrom": 2.262, "share_of_its_oxygens_on_Si": 0.29, "share_of_its_oxygens_on_Hf": 0.57}, "Ge": {"effective_coordination_number": 4.14, "oxygen_bond_angstrom": 1.775, "share_of_its_oxygens_on_Si": 0.2, "share_of_its_oxygens_on_Hf": 0.47}}, "Si_O_Si_bridges": 45, "oxygens_on_one_Si": 6, "O_O_bonds": 0}, "structure_from_the_learned_potentials": {"cell_angstrom": [10.5, 10.5, 29.0], "elements": "O Si Si O O O Si O O O O Si O Si Si O Si Si O O O Si Si O O O O O O O O O Si O O O Si Si O O O Si O O O O Si O Si O Si O O O O Si O O Si Si O O Si Si O O Si O Si O O O Hf O O Hf O O Hf O O O Hf Hf Hf O O Hf O O Hf O O Hf O O O Hf O O O O O O Hf Hf O O O O O O O O O O O Hf Hf O O O O O O Hf Hf O O Hf O O Hf Hf Hf O O O O Hf O Hf Hf Hf O Dy O O O Dy Ge Ge O O O O Dy Ge O O O Ge O O O Dy", "tags": "1101111001111010111110111011011110010100000000110000011001111100100100001221221122211221221112221111111221112112122212211121221222112222211112211111111111111111111111", "positions_angstrom": [[1.45, 2.78, 10.0], [1.718, 7.944, 9.473], [0.545, 3.571, 8.91], [0.632, 1.588, 12.27], [10.403, 4.739, 9.869], [9.13, 3.27, 12.398], [4.73, 2.291, 11.85], [4.433, 6.752, 5.323], [5.133, 9.379, 5.819], [9.544, 8.794, 13.437], [4.804, 5.447, 9.524], [9.991, 6.16, 10.472], [8.635, 0.676, 12.686], [8.955, 9.348, 6.959], [5.804, 8.413, 11.54], [5.259, 4.156, 5.379], [10.036, 4.546, 12.86], [8.675, 9.601, 12.298], [7.215, 8.811, 12.389], [5.04, 1.412, 10.45], [7.114, 5.134, 12.86], [8.358, 6.497, 8.213], [2.941, 8.539, 12.254], [5.043, 3.904, 11.776], [1.092, 4.1, 12.466], [4.256, 7.725, 7.76], [8.632, 6.638, 9.777], [9.72, 5.945, 12.048], [6.817, 6.023, 8.136], [4.52, 9.072, 12.347], [0.242, 3.737, 16.357], [9.116, 9.554, 10.735], [5.814, 0.292, 9.558], [9.848, 2.943, 7.935], [9.446, 10.3, 8.173], [1.687, 9.301, 12.939], [4.066, 5.213, 5.757], [1.618, 2.733, 11.657], [5.896, 3.523, 7.789], [5.955, 1.586, 5.864], [10.474, 4.151, 5.646], [6.244, 3.152, 6.243], [1.408, 8.662, 7.996], [2.59, 8.597, 5.756], [10.284, 9.016, 6.034], [8.441, 7.936, 7.533], [6.186, 5.069, 11.589], [9.526, 1.577, 10.318], [6.064, 0.06, 6.477], [7.864, 3.404, 6.056], [1.165, 8.214, 6.463], [2.559, 4.74, 5.309], [1.379, 4.453, 7.812], [7.363, 0.688, 9.526], [3.103, 2.296, 11.998], [1.242, 4.994, 6.261], [0.971, 6.608, 6.292], [2.463, 6.536, 9.24], [9.561, 1.791, 11.935], [8.893, 0.256, 9.623], [5.789, 9.251, 10.154], [6.942, 4.46, 10.228], [9.262, 3.897, 6.721], [3.867, 6.323, 8.55], [2.639, 8.657, 10.632], [5.434, 0.229, 7.977], [4.122, 8.143, 6.162], [0.415, 7.46, 10.267], [6.134, 4.733, 8.85], [9.126, 5.378, 7.363], [7.634, 10.082, 6.32], [3.843, 5.244, 7.356], [3.861, 2.173, 18.287], [5.616, 7.596, 21.874], [5.614, 10.319, 21.681], [0.282, 2.481, 17.982], [9.115, 7.595, 21.873], [7.367, 5.11, 23.636], [9.084, 5.031, 19.586], [5.682, 0.946, 18.199], [9.118, 10.319, 21.681], [0.364, 2.669, 23.686], [9.115, 3.817, 23.262], [7.351, 2.186, 18.552], [8.972, 4.944, 16.273], [3.864, 5.11, 23.636], [9.113, 2.345, 21.873], [3.884, 7.444, 18.183], [3.864, 7.918, 23.688], [7.365, 2.668, 23.691], [9.208, 10.119, 19.441], [0.315, 3.692, 19.531], [9.532, 6.029, 17.865], [9.116, 9.066, 23.264], [0.366, 7.918, 23.687], [0.366, 10.36, 23.638], [7.356, 6.137, 20.004], [2.076, 4.858, 19.586], [7.062, 9.93, 15.743], [5.404, 5.888, 17.773], [5.658, 3.368, 17.843], [7.409, 9.035, 19.198], [2.411, 8.998, 17.586], [0.364, 5.11, 23.636], [2.116, 3.816, 23.262], [7.417, 8.533, 17.02], [3.922, 6.257, 19.944], [4.134, 4.152, 15.675], [7.365, 10.359, 23.638], [3.718, 1.01, 19.923], [8.139, 6.941, 15.958], [9.117, 5.07, 21.678], [3.925, 3.703, 19.729], [2.116, 10.318, 21.681], [5.616, 5.07, 21.68], [5.616, 2.345, 21.875], [0.725, 7.562, 15.389], [5.616, 3.816, 23.263], [7.365, 6.481, 22.162], [2.107, 6.153, 18.007], [0.407, 0.969, 20.022], [0.37, 6.133, 20.091], [2.116, 2.344, 21.873], [2.293, 3.493, 17.871], [3.865, 2.669, 23.688], [3.865, 1.23, 22.164], [5.659, 4.865, 19.626], [7.366, 7.918, 23.69], [2.114, 5.07, 21.679], [2.115, 9.066, 23.263], [9.261, 9.117, 17.574], [5.434, 8.634, 17.744], [0.364, 6.48, 22.161], [5.616, 9.066, 23.264], [0.364, 1.23, 22.163], [2.115, 7.596, 21.871], [3.865, 10.36, 23.639], [1.015, 10.332, 15.402], [1.849, 0.937, 17.865], [2.032, 10.142, 19.575], [3.769, 1.126, 16.31], [7.364, 1.23, 22.164], [3.865, 6.481, 22.162], [5.635, 9.925, 19.515], [5.784, 7.509, 14.536], [0.388, 7.725, 17.69], [8.712, 3.656, 17.89], [7.086, 4.434, 15.753], [9.123, 1.199, 18.105], [5.376, 0.389, 14.889], [4.092, 7.676, 14.706], [5.553, 4.615, 16.508], [0.429, 8.945, 19.552], [3.807, 8.928, 19.693], [9.665, 5.071, 14.335], [5.389, 1.541, 13.098], [2.192, 4.937, 16.114], [2.526, 10.333, 16.354], [7.274, 3.609, 19.929], [7.424, 0.891, 20.086], [3.507, 6.833, 16.094], [0.666, 8.926, 14.341], [5.802, 6.791, 11.467], [3.688, 9.401, 15.092], [3.126, 7.215, 13.241], [7.744, 6.876, 13.831]]}, "structure_after_r2SCAN": {"cell_angstrom": [10.5, 10.5, 29.0], "elements": "O Si Si O O O Si O O O O Si O Si Si O Si Si O O O Si Si O O O O O O O O O Si O O O Si Si O O O Si O O O O Si O Si O Si O O O O Si O O Si Si O O Si Si O O Si O Si O O O Hf O O Hf O O Hf O O O Hf Hf Hf O O Hf O O Hf O O Hf O O O Hf O O O O O O Hf Hf O O O O O O O O O O O Hf Hf O O O O O O Hf Hf O O Hf O O Hf Hf Hf O O O O Hf O Hf Hf Hf O Dy O O O Dy Ge Ge O O O O Dy Ge O O O Ge O O O Dy", "tags": "1101111001111010111110111011011110010100000000110000011001111100100100001221221122211221221112221111111221112112122212211121221222112222211112211111111111111111111111", "positions_angstrom": [[1.51, 2.737, 9.916], [1.708, 7.931, 9.423], [0.545, 3.571, 8.91], [0.76, 1.54, 12.195], [10.428, 4.715, 9.89], [9.326, 3.277, 12.352], [4.859, 2.138, 11.932], [4.433, 6.752, 5.323], [5.133, 9.379, 5.819], [9.398, 8.724, 13.276], [4.8, 5.439, 9.525], [10.029, 6.141, 10.5], [8.714, 0.706, 12.66], [8.955, 9.348, 6.959], [5.763, 8.369, 11.465], [5.259, 4.156, 5.379], [10.322, 4.495, 12.817], [8.567, 9.652, 12.237], [7.044, 8.996, 12.385], [5.108, 1.361, 10.466], [7.354, 5.173, 12.806], [8.358, 6.497, 8.213], [2.848, 8.475, 12.044], [5.298, 3.742, 11.938], [1.334, 4.05, 12.335], [4.256, 7.725, 7.76], [8.661, 6.59, 9.787], [9.913, 5.914, 12.097], [6.817, 6.023, 8.136], [4.432, 9.006, 12.238], [0.103, 2.802, 15.978], [8.996, 9.534, 10.684], [5.838, 0.264, 9.544], [9.848, 2.943, 7.935], [9.446, 10.3, 8.173], [1.542, 9.172, 12.681], [4.066, 5.213, 5.757], [1.766, 2.66, 11.554], [5.896, 3.523, 7.789], [5.955, 1.586, 5.864], [10.474, 4.151, 5.646], [6.244, 3.152, 6.243], [1.408, 8.662, 7.996], [2.59, 8.597, 5.756], [10.284, 9.016, 6.034], [8.441, 7.936, 7.533], [6.337, 4.979, 11.622], [9.584, 1.545, 10.296], [6.064, 0.06, 6.477], [7.864, 3.404, 6.056], [1.165, 8.214, 6.463], [2.559, 4.74, 5.309], [1.379, 4.453, 7.812], [7.372, 0.725, 9.479], [3.233, 2.247, 11.94], [1.242, 4.994, 6.261], [0.971, 6.608, 6.292], [2.454, 6.516, 9.226], [9.686, 1.777, 11.907], [8.884, 0.266, 9.602], [5.806, 9.202, 10.079], [6.971, 4.418, 10.196], [9.262, 3.897, 6.721], [3.867, 6.323, 8.55], [2.663, 8.749, 10.439], [5.434, 0.229, 7.977], [4.122, 8.143, 6.162], [0.424, 7.458, 10.251], [6.134, 4.733, 8.85], [9.126, 5.378, 7.363], [7.634, 10.082, 6.32], [3.843, 5.244, 7.356], [3.852, 1.41, 17.936], [5.574, 6.773, 21.473], [5.573, 9.497, 21.28], [0.254, 1.646, 17.6], [9.074, 6.773, 21.472], [7.326, 4.287, 23.234], [9.064, 4.27, 19.17], [5.665, 0.194, 17.834], [9.076, 9.496, 21.28], [0.323, 1.846, 23.284], [9.074, 2.994, 22.861], [7.304, 1.441, 18.184], [8.895, 4.172, 15.887], [3.823, 4.288, 23.235], [9.072, 1.522, 21.472], [3.796, 6.665, 17.778], [3.823, 7.096, 23.287], [7.324, 1.845, 23.29], [9.16, 9.362, 19.084], [0.264, 2.906, 19.11], [9.563, 5.257, 17.412], [9.075, 8.243, 22.863], [0.325, 7.095, 23.286], [0.325, 9.538, 23.237], [7.314, 5.354, 19.554], [2.02, 4.083, 19.164], [7.098, 8.978, 15.332], [5.296, 5.139, 17.317], [5.602, 2.63, 17.44], [7.316, 8.266, 18.92], [2.361, 8.294, 17.203], [0.323, 4.288, 23.235], [2.075, 2.993, 22.861], [7.324, 7.749, 16.836], [3.865, 5.458, 19.522], [4.037, 3.445, 15.237], [7.324, 9.536, 23.237], [3.738, 0.171, 19.548], [7.907, 6.19, 15.702], [9.076, 4.247, 21.277], [3.883, 2.908, 19.352], [2.075, 9.496, 21.28], [5.575, 4.247, 21.278], [5.575, 1.522, 21.474], [0.569, 7.333, 14.989], [5.575, 2.994, 22.862], [7.324, 5.658, 21.761], [2.042, 5.396, 17.579], [0.352, 0.16, 19.63], [0.333, 5.331, 19.687], [2.075, 1.522, 21.472], [2.256, 2.743, 17.462], [3.824, 1.846, 23.287], [3.824, 0.407, 21.763], [5.611, 4.1, 19.206], [7.325, 7.095, 23.288], [2.073, 4.247, 21.278], [2.074, 8.243, 22.862], [9.172, 8.361, 17.256], [5.321, 7.922, 17.366], [0.323, 5.657, 21.76], [5.575, 8.244, 22.863], [0.323, 0.407, 21.762], [2.074, 6.774, 21.47], [3.824, 9.537, 23.238], [0.931, 10.078, 15.216], [1.899, 0.227, 17.591], [1.993, 9.321, 19.211], [3.824, 0.389, 15.971], [7.323, 0.408, 21.763], [3.824, 5.658, 21.76], [5.521, 9.169, 19.155], [5.482, 7.338, 14.109], [0.356, 7.019, 17.214], [8.597, 2.963, 17.531], [7.03, 3.633, 15.348], [9.07, 0.451, 17.722], [5.313, -0.533, 14.454], [3.787, 7.095, 14.296], [5.477, 3.828, 16.064], [0.39, 8.151, 19.134], [3.731, 8.089, 19.33], [10.272, 4.73, 14.395], [5.403, 1.198, 13.104], [2.036, 4.086, 15.695], [2.476, 9.727, 16.062], [7.178, 2.817, 19.577], [7.408, 0.126, 19.698], [3.297, 6.089, 15.582], [0.543, 8.766, 14.086], [5.931, 6.756, 11.421], [3.362, 8.791, 14.723], [2.962, 6.971, 12.698], [7.618, 7.036, 13.771]]}, "notes_on_the_results": {"known_limit": "Where our DFT code holds a lanthanide's 4f shell in the core, it uses pslibrary's PAW files with an added f projector. That projector was set by agreement with VASP, so a repeat in VASP isn't wholly independent. "}, "run_times": ["melt and quench of 2 cells with the learned potential PET-MAD, 64 runs (166 atoms): 1,964 to 5,375 s each on 4 vCPUs (AMD EPYC, Intel Xeon).", "r²SCAN relaxation in our DFT code, 128 runs (166 atoms): 105 to 1,311 s each on 16 vCPUs (AMD EPYC, Intel Xeon).", "HSE06 single point in our DFT code, 4 runs (166 atoms): 472 to 553 s each on 16 vCPUs (AMD EPYC)."]}